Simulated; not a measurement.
{"series": "XPS lines: Impurities in place of O at interface 1, in a stack of monoclinic HfO₂(010) between TiN(001) electrodes with 3.7 more O per nm², by the element", "what_changes": "the element. The atom with the hole differs too, as each member says", "about": "These values are gathered from the members' own records, and the series may have further members that aren't given here. A pair of members is compared in the methods that have both. The methods disagree on it if two put it in opposite orders, each by more than any stated margin, and it's otherwise too close to tell if one is within that margin. Signs are counted likewise. A percentage is null where the mean size is within the margin. Agreement between methods doesn't show that they're right.", "quantities": [{"quantity": "the change that the defect makes in an atom's Hf 4f binding energy, in eV", "methods_and_checks": ["XPS binding energies by ΔSCF in VASP 6.6.1, with plane waves to 420 eV and PAW potentials, in the meta-GGA r²SCAN, the meta-GGA LAK and the GGA PBEsol, each self-consistent. A binding energy is the total energy with one core electron taken from one atom, less the ground state's, with the atoms held. The valence electrons relax about the hole. The hole is spherical and has no spin, and the other core electrons are frozen, so there are no multiplets, spin–orbit splittings, satellites or widths. The structures were relaxed beforehand in our DFT code's r²SCAN. The runs have the one k-point (¼, ¼, 0), 0.2 eV of Gaussian smearing and no spin. The electron goes to the Fermi level, so the cell stays neutral. The hole's periodic images are removed by this study's own model of a Gaussian charge between grounded plates, with the oxide's calculated optical permittivity. The metal's electrons screen the hole, partly on its own atom, whose gain is counted in the bands within about 1 eV of the Fermi level. Holes are made only in the metal and within about 5.5 Å of it, since in so small a cell a further one and its images can pull the oxide's conduction band down to the Fermi level. The defect has the lowest form that a search found near its site, from starts that were built by rule or proposed by learned potentials. It's named as it was built, and its bonds show what it became. Only a few of the added and near atoms have a hole. Most near ones were picked for a bond to an added atom or for the largest change of their potential in our DFT code, so they aren't typical. The Fermi level sets its charge. Its own images are removed by that model too, with the static permittivity and a charge that is fitted to the far atoms' levels. Each binding energy is calculated as a difference from the same line in a gas. A shift uses no measured value. Against measurements, this study's HSE06 values (r²SCAN's at metals) were off on average by 0.32 eV (28.4%) in 55 shifts of atoms at interfaces or defects (with the right sign in 50 of the 51 of 0.3 eV or more), 0.33 eV (12.1%) in 16 shifts between layers (with the right sign in 16 of the 16 of 0.3 eV or more) and 0.42 eV (42% of a typical shift of 1 eV) in 38 lines counted from another element's or from a metal's Fermi level. Our marks are 25% with nine right signs in ten for each of the first two groups, and 0.5 eV for the third. By those, the first misses. Without GeO₂'s values, whose miss led us to change Ge's PAW file, the first group was 0.29 eV (26.6%) off, and the first misses. 49 more measured values have no calculated one. A measured peak's assignment to a bonding is itself often inferred, and some were measured on another shell, as Ga's and Ge's 3d. As a test of the frozen core, HSE06's shifts between gas molecules were set against all-electron ΔSCF in PySCF: Hf 4f was, on average over 3 shifts, 0.29 eV (21%) too large. Each value is one atom's, in one small model, and atoms of one bonding differ by a few tenths of an eV in a glass. The core is frozen but for the hole."], "members": [{"member": "C in place of O (built at O126), 2.2 Å into the monoclinic HfO₂(010) from the electrode's outer plane at interface 1: Hf134, bonded to the added C, with bonds to seven O and one C", "note": "In r²SCAN and LAK the hole on Hf134 in the clean stack takes much of an electron from the metal, so its line is a well-screened state's, up to about 1 eV under the poorly screened one.", "r²SCAN": -0.5, "LAK": -0.51, "PBEsol": -0.46}, {"member": "F in place of O (built at O126), 2.0 Å into the monoclinic HfO₂(010) from the electrode's outer plane at interface 1: Hf131, bonded to the added F, with bonds to five O and one F", "note": "In r²SCAN, LAK and PBEsol the hole on Hf131 with the defect takes much of an electron from the metal, so its line is a well-screened state's, up to about 1 eV under the poorly screened one.", "r²SCAN": 0.16, "LAK": 0.14, "PBEsol": 0.17}, {"member": "H in place of O (built at O126), 2.0 Å into the monoclinic HfO₂(010) from the electrode's outer plane at interface 1: Hf131, bonded to the added H, with bonds to five O and one H", "note": "In r²SCAN and LAK the hole on Hf131 with the defect takes much of an electron from the metal, so its line is a well-screened state's, up to about 1 eV under the poorly screened one.", "r²SCAN": 0.02, "LAK": 0.0, "PBEsol": 0.03}, {"member": "N in place of O (built at O126), 2.1 Å into the monoclinic HfO₂(010) from the electrode's outer plane at interface 1: Hf134, bonded to the added N, with bonds to seven O and one N", "note": "In r²SCAN and LAK the hole on Hf134 in the clean stack takes much of an electron from the metal, so its line is a well-screened state's, up to about 1 eV under the poorly screened one.", "r²SCAN": -0.21, "LAK": -0.21, "PBEsol": -0.19}], "agreement": {"margin": 0.1, "all methods": {"on_each_member's_sign": {"agree": 3, "disagree": 0, "too_close_to_tell": 1}, "on_each_pair's_order": {"agree": 6, "disagree": 0}}, "LAK against r²SCAN": {"on_each_member's_sign": {"agree": 3, "disagree": 0, "too_close_to_tell": 1}, "on_each_pair's_order": {"agree": 6, "disagree": 0}, "mean_difference": -0.0125, "mean_absolute_difference_as_percent_of_the_mean_size": 5.6, "mean_absolute_difference_in_changes_between_members_as_percent_of_their_mean_size": 3.2}, "PBEsol against r²SCAN": {"on_each_member's_sign": {"agree": 3, "disagree": 0, "too_close_to_tell": 1}, "on_each_pair's_order": {"agree": 6, "disagree": 0}, "mean_difference": 0.02, "mean_absolute_difference_as_percent_of_the_mean_size": 9.0, "mean_absolute_difference_in_changes_between_members_as_percent_of_their_mean_size": 4.5}}}, {"quantity": "the change that the defect makes in an atom's O 1s binding energy, in eV", "methods_and_checks": ["XPS binding energies by ΔSCF in VASP 6.6.1, with plane waves to 420 eV and PAW potentials, in the meta-GGA r²SCAN, the meta-GGA LAK and the GGA PBEsol, each self-consistent. A binding energy is the total energy with one core electron taken from one atom, less the ground state's, with the atoms held. The valence electrons relax about the hole. The hole is spherical and has no spin, and the other core electrons are frozen, so there are no multiplets, spin–orbit splittings, satellites or widths. The structures were relaxed beforehand in our DFT code's r²SCAN. The runs have the one k-point (¼, ¼, 0), 0.2 eV of Gaussian smearing and no spin. The electron goes to the Fermi level, so the cell stays neutral. The hole's periodic images are removed by this study's own model of a Gaussian charge between grounded plates, with the oxide's calculated optical permittivity. The metal's electrons screen the hole, partly on its own atom, whose gain is counted in the bands within about 1 eV of the Fermi level. Holes are made only in the metal and within about 5.5 Å of it, since in so small a cell a further one and its images can pull the oxide's conduction band down to the Fermi level. The defect has the lowest form that a search found near its site, from starts that were built by rule or proposed by learned potentials. It's named as it was built, and its bonds show what it became. Only a few of the added and near atoms have a hole. Most near ones were picked for a bond to an added atom or for the largest change of their potential in our DFT code, so they aren't typical. The Fermi level sets its charge. Its own images are removed by that model too, with the static permittivity and a charge that is fitted to the far atoms' levels. Each binding energy is calculated as a difference from the same line in a gas, and put on an absolute scale by the measured O 1s at 539.9 eV in H₂O (as given in Huang, J. Chem. Theory Comput., 20, 7990, 2024). A shift uses no measured value. Against measurements, this study's HSE06 values (r²SCAN's at metals) were off on average by 0.32 eV (28.4%) in 55 shifts of atoms at interfaces or defects (with the right sign in 50 of the 51 of 0.3 eV or more), 0.33 eV (12.1%) in 16 shifts between layers (with the right sign in 16 of the 16 of 0.3 eV or more) and 0.42 eV (42% of a typical shift of 1 eV) in 38 lines counted from another element's or from a metal's Fermi level. Our marks are 25% with nine right signs in ten for each of the first two groups, and 0.5 eV for the third. By those, the first misses. Without GeO₂'s values, whose miss led us to change Ge's PAW file, the first group was 0.29 eV (26.6%) off, and the first misses. 49 more measured values have no calculated one. A measured peak's assignment to a bonding is itself often inferred, and some were measured on another shell, as Ga's and Ge's 3d. Of the shifts in the first two groups, O's 12 were 0.50 eV (32.1%) off. As a test of the frozen core, HSE06's shifts between gas molecules were set against all-electron ΔSCF in PySCF: O 1s was, on average over 15 shifts, 0.02 eV (1%) off. Each value is one atom's, in one small model, and atoms of one bonding differ by a few tenths of an eV in a glass. The core is frozen but for the hole."], "members": [{"member": "C in place of O (built at O126), 2.2 Å into the monoclinic HfO₂(010) from the electrode's outer plane at interface 1: O138, 2.7 Å from the defect's centre, with bonds to three Hf", "r²SCAN": -0.38, "LAK": -0.41, "PBEsol": -0.33}, {"member": "F in place of O (built at O126), 2.0 Å into the monoclinic HfO₂(010) from the electrode's outer plane at interface 1: O138, 2.8 Å from the defect's centre, with bonds to three Hf", "r²SCAN": 0.2, "LAK": 0.2, "PBEsol": 0.17}, {"member": "H in place of O (built at O126), 2.0 Å into the monoclinic HfO₂(010) from the electrode's outer plane at interface 1: O138, 2.7 Å from the defect's centre, with bonds to three Hf", "r²SCAN": 0.16, "LAK": 0.16, "PBEsol": 0.13}, {"member": "N in place of O (built at O126), 2.1 Å into the monoclinic HfO₂(010) from the electrode's outer plane at interface 1: O138, 2.7 Å from the defect's centre, with bonds to three Hf", "r²SCAN": -0.18, "LAK": -0.19, "PBEsol": -0.16}], "agreement": {"margin": 0.1, "all methods": {"on_each_member's_sign": {"agree": 4, "disagree": 0}, "on_each_pair's_order": {"agree": 5, "disagree": 0, "too_close_to_tell": 1}}, "LAK against r²SCAN": {"on_each_member's_sign": {"agree": 4, "disagree": 0}, "on_each_pair's_order": {"agree": 5, "disagree": 0, "too_close_to_tell": 1}, "mean_difference": -0.01, "mean_absolute_difference_as_percent_of_the_mean_size": 4.3, "mean_absolute_difference_in_changes_between_members_as_percent_of_their_mean_size": 4.8}, "PBEsol against r²SCAN": {"on_each_member's_sign": {"agree": 4, "disagree": 0}, "on_each_pair's_order": {"agree": 5, "disagree": 0, "too_close_to_tell": 1}, "mean_difference": 0.0025, "mean_absolute_difference_as_percent_of_the_mean_size": 14.1, "mean_absolute_difference_in_changes_between_members_as_percent_of_their_mean_size": 13.9}}}, {"quantity": "the change that the defect makes in an atom's Ti 2p binding energy, in eV", "methods_and_checks": ["XPS binding energies by ΔSCF in VASP 6.6.1, with plane waves to 420 eV and PAW potentials, in the meta-GGA r²SCAN, the meta-GGA LAK and the GGA PBEsol, each self-consistent. A binding energy is the total energy with one core electron taken from one atom, less the ground state's, with the atoms held. The valence electrons relax about the hole. The hole is spherical and has no spin, and the other core electrons are frozen, so there are no multiplets, spin–orbit splittings, satellites or widths. The structures were relaxed beforehand in our DFT code's r²SCAN. The runs have the one k-point (¼, ¼, 0), 0.2 eV of Gaussian smearing and no spin. The electron goes to the Fermi level, so the cell stays neutral. The hole's periodic images are removed by this study's own model of a Gaussian charge between grounded plates, with the oxide's calculated optical permittivity. The metal's electrons screen the hole, partly on its own atom, whose gain is counted in the bands within about 1 eV of the Fermi level. Holes are made only in the metal and within about 5.5 Å of it, since in so small a cell a further one and its images can pull the oxide's conduction band down to the Fermi level. The defect has the lowest form that a search found near its site, from starts that were built by rule or proposed by learned potentials. It's named as it was built, and its bonds show what it became. Only a few of the added and near atoms have a hole. Most near ones were picked for a bond to an added atom or for the largest change of their potential in our DFT code, so they aren't typical. The Fermi level sets its charge. Its own images are removed by that model too, with the static permittivity and a charge that is fitted to the far atoms' levels. Each binding energy is calculated as a difference from the same line in a gas, and put on an absolute scale by the measured Ti 2p₃/₂ at 465.4 eV in TiCl₄ (as given in Kahk, Faraday Discuss., 236, 364, 2022). A shift uses no measured value. Against measurements, this study's HSE06 values (r²SCAN's at metals) were off on average by 0.32 eV (28.4%) in 55 shifts of atoms at interfaces or defects (with the right sign in 50 of the 51 of 0.3 eV or more), 0.33 eV (12.1%) in 16 shifts between layers (with the right sign in 16 of the 16 of 0.3 eV or more) and 0.42 eV (42% of a typical shift of 1 eV) in 38 lines counted from another element's or from a metal's Fermi level. Our marks are 25% with nine right signs in ten for each of the first two groups, and 0.5 eV for the third. By those, the first misses. Without GeO₂'s values, whose miss led us to change Ge's PAW file, the first group was 0.29 eV (26.6%) off, and the first misses. 49 more measured values have no calculated one. A measured peak's assignment to a bonding is itself often inferred, and some were measured on another shell, as Ga's and Ge's 3d. As a test of the frozen core, HSE06's shifts between gas molecules were set against all-electron ΔSCF in PySCF: Ti 2p was, in one shift, 0.29 eV (7%) too large. Each value is one atom's, in one small model, and atoms of one bonding differ by a few tenths of an eV in a glass. The core is frozen but for the hole."], "members": [{"member": "C in place of O (built at O126), 2.2 Å into the monoclinic HfO₂(010) from the electrode's outer plane at interface 1: Ti115, bonded to the added C, with bonds to five N and one C", "r²SCAN": -0.43, "LAK": -0.41, "PBEsol": -0.45}, {"member": "F in place of O (built at O126), 2.0 Å into the monoclinic HfO₂(010) from the electrode's outer plane at interface 1: Ti115, bonded to the added F, with bonds to five N and one F", "r²SCAN": -0.41, "LAK": -0.44, "PBEsol": -0.35}, {"member": "H in place of O (built at O126), 2.0 Å into the monoclinic HfO₂(010) from the electrode's outer plane at interface 1: Ti115, bonded to the added H, with bonds to five N and one H", "r²SCAN": -0.45, "LAK": -0.47, "PBEsol": -0.4}, {"member": "N in place of O (built at O126), 2.1 Å into the monoclinic HfO₂(010) from the electrode's outer plane at interface 1: Ti115, bonded to the added N, with bonds to six N", "r²SCAN": 0.09, "LAK": 0.09, "PBEsol": 0.06}], "agreement": {"margin": 0.1, "all methods": {"on_each_member's_sign": {"agree": 3, "disagree": 0, "too_close_to_tell": 1}, "on_each_pair's_order": {"agree": 3, "disagree": 0, "too_close_to_tell": 3}}, "LAK against r²SCAN": {"on_each_member's_sign": {"agree": 3, "disagree": 0, "too_close_to_tell": 1}, "on_each_pair's_order": {"agree": 3, "disagree": 0, "too_close_to_tell": 3}, "mean_difference": -0.0075, "mean_absolute_difference_as_percent_of_the_mean_size": 5.1, "mean_absolute_difference_in_changes_between_members_as_percent_of_their_mean_size": 10.4}, "PBEsol against r²SCAN": {"on_each_member's_sign": {"agree": 3, "disagree": 0, "too_close_to_tell": 1}, "on_each_pair's_order": {"agree": 3, "disagree": 0, "too_close_to_tell": 3}, "mean_difference": 0.015, "mean_absolute_difference_as_percent_of_the_mean_size": 11.6, "mean_absolute_difference_in_changes_between_members_as_percent_of_their_mean_size": 20.7}}}]}